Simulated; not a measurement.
{"formula": "LaPt2AlSi", "space_group": "P4/nmm", "property": "a calculation that gave no result", "of": {"calculation": "a search for hops corrected by DFT", "settings": {"ion": "Pt", "by": "interstitial", "directions": 1}}, "method": {"name": "a search for hops corrected by DFT, for the crystal as relaxed in r²SCAN", "program": "UPET 0.3.1, and the DFT code"}, "structure": {"origin_choice": 2, "cell": {"a": 4.295, "c": 10.225}, "sites": [["La", "2c", 0.25, 0.25, 0.2476], ["Pt", "2a", 0.75, 0.25, 0], ["Pt", "2c", 0.25, 0.25, 0.638], ["Al", "2b", 0.75, 0.25, 0.5], ["Si", "2c", 0.25, 0.25, 0.875]], "relaxed_in": "r²SCAN", "starting_structure": "a calculated one from the Open Quantum Materials Database"}, "ground_state": {"method": "r²SCAN", "program": "dft", "energy_above_hull_meV_per_atom": 0, "magnetic_order": "none"}, "notes_on_the_results": {"notes": ["No barrier is given for interstitial Pt, since what the learned potential takes for a saddle is, in DFT, lower than the place that it leads from, so the true saddle wasn't found. The search ran in the learned potential PET-MAD, in a supercell of 80 atoms that repeats every 12.1 Å, with the crystal's lattice held. The interstitial is neutral, since the crystal is a metal. As the potential relaxes it, without DFT, the interstitial can rest in several forms. Form A is a pair of Pt atoms 2.50 Å apart that share one Pt2 site. Form B, which is 0.31 eV higher, is at (0.25, 0.75, 0.24), with 2 Si at 2.48 Å, 1 Al at 2.54 Å, 2 La at 2.63 Å and 3 Pt at 2.69 Å. Form C, which is 0.54 eV higher, is at (0.06, 0.06, 0.90), with 1 Si at 2.19 Å, 3 Pt at 2.59 to 2.78 Å and 1 La at 2.66 Å (1 atom of Si has moved 1.1 Å). Form D, which is 0.57 eV higher, is at (0.17, 0.17, 0.00), with 1 Si at 2.20 Å, 4 Pt at 2.54 to 2.82 Å and 1 La at 2.72 Å. In r²SCAN, with the potential's correction for the cell's size, form A is the lowest, and form B is 0.38 eV higher. Energies are counted from the interstitial's lowest form, and the potential's values, with the same correction for the cell's size, are in brackets. Those values, all of the potential's other figures below and the lengths of the hops come from structures that the potential relaxed and DFT didn't. The interstitial's hop calculated in r²SCAN is one from form A to form B, in which 2 atoms move together, by 1.45 and 1.13 Å, with its saddle at 0.26 eV (0.41). The potential's own energies, on structures that it relaxed and DFT didn't, give 0.41 eV. Taken as they stand, DFT's give a path in the ab plane at 0.38 eV, which includes −0.02 eV for the cell's size, from structures that the potential relaxed and DFT didn't. That figure fails a check, so it may be far off, and doesn't count as a value. The path also needs 1 other kind of hop, with a lower saddle, which only the potential calculated. In the supercell the potential has 0.43 eV for the saddle that limits its own easiest path, and on the same structures, with no atom moved, a second potential, PET-OMat, has 0.33 eV."]}, "run_times": {"this_calculation": ["The learned potential PET-MAD, relaxations and nudged elastic bands for an interstitial's hops, then single points of the smaller cell in PET-OMat (81 atoms, at least 25 paths, minima and saddles relaxed again with 321 atoms): 97 min on 16 vCPUs (AMD EPYC).", "The learned potential PET-MAD, finite-difference Hessian to precondition DFT's steps, 3 runs (81 atoms): 70 s to 1.7 min each on 4 vCPUs (AMD EPYC), summing to 4.1 min.", "r²SCAN single point, 11 runs (81 atoms, 36 k-points): 95 s to 3.0 min each on 16 vCPUs (AMD EPYC), summing to 26 min.", "Together these used 33 vCPU-hours."]}}